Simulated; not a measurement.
{"formula": "SrAu6Ge2", "space_group": "C2/m", "property": "orbital make-up of the electronic states", "method": {"name": "r²SCAN, with Löwdin's projections of the states", "program": "our DFT code", "known_error": "In our tests on 61 crystals, our DFT code and VASP agreed within 0.05 eV on a centre and 1 point on a share nine times in ten, but another choice of orbitals often changes a share by 10 to 60% of itself, and typically moves a centre by 0.1 eV, or by 0.3 for an early metal's d and 0.7 for a metal's p."}, "notes": ["Our DFT code projects the states on free atoms' orbitals, made orthogonal by Löwdin's method, and our own script averages over energy, so counts and shares are approximate.", "A shell's centre is the mean energy of the middle 80% of its filled states, over all its element's atoms, and its marks are the means around their 10% and 90% points. Its count includes its share of the bonds, so a formally empty shell has one too.", "Energies are from the Fermi level, and states are counted down to −12 eV, or −17 for Ge 4s and Ge 4p. A shell may have gaps between its marks, so its centre is a mean and needn't be a level. Weight in a distant band can pull a mark far out, and the centre too.", "Densities of states are of both spins, and are converged to about 5%, except beside narrow peaks and in dips. Those at the Fermi level are averaged over about 0.1 eV, so beside a steep edge they take in its tail.", "The rest of the states lies in shells that aren't named, such as most elements' outer s, or in no orbital, as between the atoms. Most metals' empty p shells aren't projected on, so their neighbours' counts and shares take in part of that weight.", "The empty d shell of Sr is projected on for the shares, and not for the counts.", "The d shell of Sr is wide enough to take in part of the neighbours' states, so its weight at the Fermi level can be too high.", "These states are calculated without spin–orbit coupling, which would split Au 5d."], "structure": {"cell": {"a": 9.912, "b": 6.99, "c": 5.432, "beta": 93.43}, "sites": [["Sr", "2a", 0, 0, 0], ["Au", "4h", 0, 0.2843, 0.5], ["Au", "8j", 0.2463, 0.2896, 0.255], ["Ge", "4i", 0.3864, 0, 0.0903]], "relaxed_in": "r²SCAN", "starting_structure": "a calculated one from the Alexandria database"}, "values": {"filled_shells": {"Au 5d": {"electrons_per_atom": 9.7, "centre_eV": -4.5, "lower_mark_eV": -6.2, "upper_mark_eV": -2.8}, "Ge 4s": {"electrons_per_atom": 1.6, "centre_eV": -8.65, "lower_mark_eV": -11.1, "upper_mark_eV": -1.8}, "Ge 4p": {"electrons_per_atom": 2.9, "centre_eV": -4.03, "lower_mark_eV": -7.4, "upper_mark_eV": -0.6}}, "states_at_the_fermi_level_per_eV_per_atom": 0.31, "mean_states_per_eV_per_atom_in_ranges_from_the_fermi_level": {"−1.5 to 0 eV": 0.34, "−0.3 to 0 eV": 0.33, "0 to 0.3 eV": 0.28, "0 to 1.5 eV": 0.31}, "shares_at_the_fermi_level_percent": {"Ge 4p": 32, "Au 5d": 18, "Sr 4d": 11, "Ge 4s": 5, "the rest": 35}, "states_at_the_fermi_level_per_eV_per_atom_of_its_element": {"Sr 4d": 0.3, "Au 5d": 0.081, "Ge 4s": 0.064, "Ge 4p": 0.44}}, "ground_state": {"method": "r²SCAN", "program": "our DFT code", "energy_above_hull_meV_per_atom": 85, "magnetic_order": "none"}, "notes_on_the_results": {"notes": ["Within 1.5 eV of the Fermi level the density of states, per eV and atom and averaged over about 0.1 eV, is highest (0.40) at −1.10 eV. Within 1.5 eV of the Fermi level it is lowest (0.26) at −1.45 eV."]}, "run_times": {"this_property": ["Our DFT code, r²SCAN single point with density of states, 2 runs (9 atoms, 252 k-points, 12×12×12 k-mesh for the density of states): 57 to 73 s each on 16 vCPUs (Intel Xeon).", "Of these, the runs added for the analysis of the shells (methods run: r²SCAN) used 19 vCPU-minutes.", "Of these, the runs added for the analysis of the Fermi level (methods run: r²SCAN) used 15 vCPU-minutes.", "A calculation may also rest on runs that weren't added for it."]}}